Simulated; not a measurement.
{"formula": "Tl2(SH)Br", "space_group": "P2_1/m", "property": "spin–orbit splittings at the band edges", "method": {"name": "r²SCAN with spin–orbit coupling", "program": "dft", "known_error": "In our tests on 11 semiconductors with no atom heavier than tellurium, r²SCAN's split-off energies were typically 5% under the measured ones (in Carrier and Wei, arXiv:cond-mat/0403409), while its gaps are usually too narrow, and its spin splittings have had only one test against measurement (Sakano et al., arXiv:1205.3005)."}, "notes": ["The bands, and so the gap, were made self-consistent with spin–orbit coupling, with no atom moved.", "The crystal has an inversion, which with time reversal keeps every level twofold, so no band's spins are split.", "Coordinates of k are in the reciprocal axes of the conventional cell.", "The remaining notes are on the crystal's structure and ground state.", "Without spin–orbit coupling, the gap in r²SCAN+rVV10 of a halide of Tl or Pb is typically about 10% too narrow.", "With spin–orbit coupling a gap in r²SCAN+rVV10 is usually too narrow, so it needn't be nearer the real one than the gap without."], "caution": "The crystal's structure or ground state is in some doubt; see the notes after the results.", "structure": {"cell": {"a": 6.442, "b": 4.6, "c": 9.246, "beta": 109.22}, "sites": [["Tl", "2e", 0.2664, 0.25, 0.4336], ["Tl", "2e", 0.2823, 0.25, 0.9949], ["H", "2e", 0.5671, 0.25, 0.7743], ["S", "2e", 0.7871, 0.25, 0.8055], ["Br", "2e", 0.76, 0.25, 0.3001]], "relaxed_in": "r²SCAN+rVV10", "starting_structure": "a calculated one, made by putting other elements into a structure from the Materials Project or the Crystallography Open Database and relaxing it with the learned potential PET-OMat"}, "values": {"r²SCAN_gap_without_the_coupling_eV": 2.05, "r²SCAN_gap_with_the_coupling_eV": 1.85, "valence_top_at": "near k = (0.29, 0, −0.08)", "conduction_bottom_at": "near k = (0.5, 0.4, 0)", "valence_spin_splitting_meV": 0, "valence_spin_splitting_coefficient_α_eV_Å": 0, "conduction_spin_splitting_meV": 0, "conduction_spin_splitting_coefficient_α_eV_Å": 0}, "ground_state": {"method": "r²SCAN+rVV10", "program": "dft", "energy_above_hull_meV_per_atom": 14, "magnetic_order": "none"}, "notes_on_the_results": {"notes": ["Without the coupling, neither edge is a threefold level that lies clear of the other bands, so no split-off energy is given.", "The remaining notes are on the crystal's structure and ground state.", "The crystal's relaxation moved far from the starting structure."]}, "run_times": {"this_property": ["r²SCAN single point, 2 runs (10 atoms): 4 s (36 k-points) and 9 s (150 k-points) on 4 vCPUs (AMD EPYC).", "r²SCAN single point with band energies (10 atoms, 36 k-points, bands at 110 k-points): 9 s on 16 vCPUs (Intel Xeon).", "r²SCAN single point with band energies, 2 runs (10 atoms, 36 k-points): 7 s (bands at 30 k-points) and 9 s (bands at 43 k-points) on 4 vCPUs (AMD EPYC).", "r²SCAN+SOC single point with band energies (10 atoms, 36 k-points, with a search for the band edges over many further k-points): 9 s on 16 vCPUs (AMD EPYC).", "Together these used 6.7 vCPU-minutes."]}}